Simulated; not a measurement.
{"formula": "Bi2O2(TeO3)", "space_group": "Aem2", "property": "electronic permittivity and Born charges", "method": {"name": "HSE06 perturbation theory, with the ions held, on the structure from r²SCAN+rVV10", "program": "dft", "known_error": "In our tests of HSE06 on 19 crystals without moments, the electronic permittivity was typically 2% from the measured one, and at worst 35% too low."}, "notes": ["The indices and the reflectance, at normal incidence, hold well below the gap and above the vibrations, and the polarisability is by Clausius and Mossotti's relation. A single permittivity is a mean over directions, and the single index and the reflectance follow from the mean electronic permittivity. The principal indices are listed lowest first, and the birefringence is their spread.", "Tensors have x along a and y in the plane of a and b, and a Born tensor is that of the atom at its site's listed position, with a row for each direction of the field. An element's sites are numbered in the structure's order.", "The structure's stability wasn't tested in HSE06.", "The values leave out spin–orbit coupling.", "The remaining notes are on the crystal's structure and ground state.", "Without spin–orbit coupling, a wide gap in r²SCAN+rVV10 of an oxide of Bi is typically within about 10% of the measured edge of absorption."], "structure": {"cell": {"a": 11.541, "b": 16.442, "c": 5.497}, "sites": [["Bi", "4c", 0.1208, 0.25, 0], ["Bi", "4c", 0.3763, 0.25, 0.4821], ["Bi", "8d", 0.1088, 0.085, 0.4682], ["Te", "8d", 0.3685, 0.0797, 0.9602], ["O", "4a", 0, 0, 0.2671], ["O", "4c", 0.2095, 0.25, 0.3492], ["O", "8d", 0.0186, 0.1606, 0.1884], ["O", "8d", 0.2349, 0.0454, 0.1214], ["O", "8d", 0.2965, 0.1593, 0.7682], ["O", "8d", 0.4336, 0.1449, 0.2061]], "relaxed_in": "r²SCAN+rVV10", "starting_structure": "a measured one from the Crystallography Open Database"}, "values": {"electronic_permittivity": 4.84, "refractive_index": 2.2, "principal_refractive_indices": [2.169, 2.195, 2.233], "birefringence": 0.063, "reflectance_below_the_gap": 0.141, "electronic_polarisability_Å3_per_formula_unit": 17.5, "electronic_permittivity_tensor": [[4.71, 0, 0], [0, 4.82, 0], [0, 0, 4.98]], "born_charges_e": [{"site": "Bi1", "mean": 4.12, "tensor": [[4.02, 0, 0.22], [0, 4.13, 0], [0.15, 0, 4.21]]}, {"site": "Bi2", "mean": 4.68, "tensor": [[4.16, 0, 0.11], [0, 4.76, 0], [-0.74, 0, 5.12]]}, {"site": "Bi3", "mean": 4.52, "tensor": [[4.13, -0.45, -0.47], [-0.24, 4.69, -0.11], [-0.39, 0.29, 4.75]]}, {"site": "Te", "mean": 3.44, "tensor": [[3.74, 1.06, 0.19], [0.99, 3.11, -0.55], [0.47, -0.83, 3.48]]}, {"site": "O1", "mean": -2.71, "tensor": [[-2.14, -0.59, 0], [-0.74, -3.12, 0], [0, 0, -2.88]]}, {"site": "O2", "mean": -2.51, "tensor": [[-3.24, 0, -1.6], [0, -1.77, 0], [-1.22, 0, -2.52]]}, {"site": "O3", "mean": -2.72, "tensor": [[-2.43, -0.68, -0.17], [-0.66, -2.97, 0.77], [-0.57, -0.01, -2.76]]}, {"site": "O4", "mean": -2.34, "tensor": [[-2.87, -0.34, 1.12], [-0.95, -1.96, 0.42], [0.82, 0.02, -2.19]]}, {"site": "O5", "mean": -2.34, "tensor": [[-1.81, 0.28, -0.08], [0.24, -2.52, 0.92], [-0.23, 1.65, -2.68]]}, {"site": "O6", "mean": -2.36, "tensor": [[-2.16, -0.53, -0.68], [-0.13, -2.36, -1.08], [-0.35, -1.07, -2.57]]}]}, "measured": ["Measured: refractive index 2.35 (smirnite, at 589 nm, least principal value).", "Measured: refractive index 2.36 (smirnite, at 589 nm, middle principal value)."], "ground_state": {"method": "r²SCAN+rVV10", "program": "dft", "energy_above_hull_meV_per_atom": 0, "magnetic_order": "none"}, "notes_on_the_results": {"notes": ["Light that passes straight through the layers has indices of 2.195 and 2.233, which differ by 0.037."]}, "run_times": {"this_property": ["HSE06 single point (32 atoms, 12 k-points): 2.9 min on 16 vCPUs (Intel Xeon).", "HSE06 DFPT permittivity and Born charges with their ground state (32 atoms, 12 k-points): 13 min on 16 vCPUs (AMD EPYC).", "Together these used 4.3 vCPU-hours."]}}